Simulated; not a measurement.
{"step": "cyclo[CH(SiI2)CHCHCHCH]* → cyclo[CH(SiI)CHCHCHCH]* + I*", "face": "TaSi₂(10-12)", "about": "Part of a network of reactions for the thermal atomic layer deposition of TaSi2 on itself. The slab was cut from the crystal at rev-vdW-DF2's lattice (a = 4.800, c = 6.586 Å), and is 7.6 Å thick, with its lowest 52% of atoms held and Si outermost. In rev-vdW-DF2 it had the lowest surface energy of 24 endings of 6 low-index faces that aren't polar, each in its smallest cell, at chemical potentials midway between those of the film's equilibria with its two neighbouring solids. In rev-vdW-DF2's tests of this slab with Cl, CO and an adatom, a finer k-mesh than the energies' moved an energy of adsorption by up to 0.009 eV (0.6%), a wider cell (where the site was the same) by 0.01 eV (0.7%), and more held layers by 0.06 eV (3.8%), where the percentages are of those energies' mean size.", "method": "Plane-wave PAW DFT in our DFT code. rev-vdW-DF2 made the structures and vibrations, from starts that learned potentials proposed, and r²SCAN+rVV10, optB88-vdW and RPBE are single points on those structures. optB88-vdW is close kin to rev-vdW-DF2, so their agreement shows little, and RPBE has no dispersion, so it binds large fragments too weakly. A star marks what is adsorbed. Each fragment is alone in its cell on a clean face, where a film that grows is crowded and rough. Energies are electronic, with no zero-point energy unless they say so. The slab is Ta27Si60, with its lowest 45 atoms held, in a cell of 1.53 nm² by 25 Å, with a dipole correction. Its k-mesh is 2×2 shifted for structures and 3×3 shifted for energies, which are extrapolated from a Gaussian smearing of 0.2 eV. Each energy had a search for lower electronic states. rev-vdW-DF2's also tested for a magnet, and the other methods have spin only where it found one. Wavenumbers are with the slab held still, so by the reduced mass the stretch of a bond to one of its atoms is too low, by up to about half where that atom is much the lighter. Reactants and products are each at their lowest found, and apart, from runs that aren't among those timed here. Atoms count as bonded within 1.22 times the sum of their covalent radii plus 0.1 Å, and hollows of different stacking aren't told apart.", "search": "The learned potential PET-MAD began 18 scans and 40 guesses with the bonds half made, and refined the lowest, which it also tried at 24 other places. Another learned potential climbed from 32 copies of the lowest tops. DFT tried 2 of the lowest paths, and a lower one may exist. Moves between sites and conformers are taken to be faster than the step. One calculator jumped between all these structures, which is the likely cause of any warning on its trajectory's energy.", "known_errors": ["Against 15 barriers of small molecules on Ru, Rh, Ir and NiAl, derived from measurements (three are those of functionals that match molecular beams, one of them RPBE), the mean absolute error was 0.41 eV (46% of the mean size) in rev-vdW-DF2, 0.50 (55%) in r²SCAN+rVV10, 0.35 (39%) in optB88-vdW and 0.16 (18%) in RPBE. On average rev-vdW-DF2 put the 7 from the gas 0.56 eV (77%) too low, the 5 splittings on the surface 0.29 eV (31%) too low and the 3 recombinations 0.28 eV (22%) too high. In rev-vdW-DF2, 29 differences between them of over 0.2 eV (0.87 on average) were 58% off, and 86% had the right sign. So rev-vdW-DF2 missed our pass mark (0.2 eV and 25%, with differences under 50% off and 85% right in sign). RPBE met it. Trends between faces are barely tested. No measured case had a halogen, a precursor or a large ligand, or was on Mo or a silicide.", "A random 162 steps were searched again on PET-MAD alone, about three times as hard and from another seed. In rev-vdW-DF2 its top was over 0.1 eV lower (about 14% of a typical barrier) in 24, and that much higher in 11. Only 10 of the lower ones were converged saddles that lead to the products, and those were at most 0.5 eV lower.", "As a test of the program alone, VASP made r²SCAN+rVV10 single points on the same structures for 1099 steps of smaller fragments without spin. Its barriers differed from our DFT code's by a mean 0.004 eV (0.6% of their mean size), and by at most 0.03."], "outcome": "The top is a saddle that was converged on DFT's forces, with a negative curvature along its mode. DFT relaxations from its two sides gave the structures before and after it. Those could stop at 0.05 eV/Å, so either may be a shelf and no true minimum.", "top_above_the_reactants_eV": {"rev-vdW-DF2": 0.22, "r²SCAN+rVV10": 0.15, "optB88-vdW": 0.23, "RPBE": 0.24, "range": "0.09 eV, 43% of their mean size (0.08 eV without RPBE)"}, "reaction_energy_eV": {"rev-vdW-DF2": -0.46, "r²SCAN+rVV10": -0.51, "optB88-vdW": -0.41, "RPBE": -0.4, "range": "0.11 eV, 25% of their mean size (0.10 eV without RPBE)", "signs": "agree"}, "rates": {"about": "By transition-state theory, at kT/h over the highest in free energy of the top and the two sides, with no tunnelling, diffusion or count of equivalent paths. Where two fragments meet, a constant is per site, and is to be multiplied by both coverages. The adsorbate's atoms vibrate harmonically on a rigid slab, with imaginary modes and those under 50 cm⁻¹ raised to that, which understates the entropy of what is loosely bound.", "°C": [200, 300, 400], "forward": {"rev-vdW-DF2_zero_point_change_to_the_top_eV": -0.01, "rev-vdW-DF2_prefactor_over_the_top_at_300_°C_per_s": "3.2e+12", "log10_rate_constant_per_s": {"rev-vdW-DF2": [10.2, 10.6, 10.9], "r²SCAN+rVV10": [11.0, 11.3, 11.5], "optB88-vdW": [10.2, 10.6, 10.9], "RPBE": [10.0, 10.5, 10.8], "range": [1.0, 0.8, 0.7], "range_without_RPBE": [0.8, 0.7, 0.6]}}, "backward": {"rev-vdW-DF2_zero_point_change_to_the_top_eV": -0.01, "rev-vdW-DF2_prefactor_over_the_top_at_300_°C_per_s": "4.9e+12", "log10_rate_constant_per_s": {"rev-vdW-DF2": [5.5, 6.8, 7.6], "r²SCAN+rVV10": [5.7, 6.9, 7.8], "optB88-vdW": [5.9, 7.1, 7.9], "RPBE": [5.9, 7.1, 7.9], "range": [0.4, 0.3, 0.3], "range_without_RPBE": [0.4, 0.3, 0.3]}}}, "in_rev-vdW-DF2": {"apart": {"cyclo[CH(SiI2)CHCHCHCH]*": "Si to 1 Si and 1 Ta; I to 1 Si and 1 Ta; C to 1 Si (×2); C to 1 Ta (×2)", "I*": "I to 1 Si and 2 Ta", "cyclo[CH(SiI)CHCHCHCH]*": "I to 1 Si; Si to 2 Si and 2 Ta; C to 1 Si (×2); C to 1 Ta"}, "along_the_path": {"before": {"eV_against_the_top_on_the_structures_mesh": -0.22, "parting_Si2–I3_Å": 2.68, "bonded": "Si to 1 Si and 1 Ta; I to 1 Si and 1 Ta; C to 1 Si (×2); C to 1 Ta (×2)"}, "top": {"eV_against_the_top_on_the_structures_mesh": 0.0, "parting_Si2–I3_Å": 3.06, "bonded": "Si to 2 Si and 2 Ta; I to 1 Ta; C to 1 Si (×2); C to 1 Ta (×2)"}, "after": {"eV_against_the_top_on_the_structures_mesh": -0.38, "parting_Si2–I3_Å": 3.6, "bonded": "Si to 2 Si and 2 Ta; I to 1 Si and 1 Ta; C to 1 Si (×2); C to 1 Ta"}}, "at_the_top": {"bonds_to_the_slab_Å": {"Si2–Ta(s)": [2.59, 3.05], "Si2–Si(s)": [2.82, 2.85], "I3–Ta(s)": [2.91], "C6–Si(s)": [1.94], "C8–Ta(s)": [2.8], "C10–Ta(s)": [2.78], "C12–Si(s)": [1.94]}, "own_bonds_Å": {"I1–Si2": 2.53, "Si2–I3": 3.06, "Si2–C4": 1.93, "C4–C6": 1.54, "C6–C8": 1.51, "C8–C10": 1.37, "C4–C12": 1.55, "C10–C12": 1.5}, "bader_charge_e": -1.74, "bader_charges_e": {"I1": -0.46, "Si2": 0.91, "I3": -0.39, "C4": -0.6, "C6": -0.56, "C8": -0.14, "C10": -0.14, "C12": -0.59}, "work_function_eV": {"clean": 4.94, "with_it": 4.69}, "d_band_centre_of_the_bonded_atoms_when_clean_eV": 0.61, "largest_move_of_a_slab_atom_Å": 0.76, "wavenumbers_cm-1": "32i 39 44 50 62 106 139 156 167 224 274 300 352 380 481 595 647 719 746 760 854 879 908 951 987 993 1021 1067 1088 1145 1215 1223 1288 1488 2938 2973 2988 3103 3125", "structure_Å": "I1 0.00 0.00 3.13; Si2 -0.75 -1.51 1.24; I3 1.32 -3.61 2.07; C4 -2.16 -2.53 2.08; H5 -2.12 -2.34 3.17; C6 -2.26 -4.04 1.80; H7 -1.78 -4.66 2.57; C8 -3.73 -4.28 1.61; H9 -4.19 -5.27 1.71; C10 -4.40 -3.11 1.40; H11 -5.48 -3.00 1.32; C12 -3.47 -1.94 1.47; H13 -3.86 -1.07 2.03; Ta(s) -0.69 -0.54 -1.16; Ta(s) 0.66 -3.35 -0.75; Si(s) -3.08 -1.39 -0.35; Si(s) 1.73 -0.94 -0.05; Si(s) -1.66 -4.60 0.04; Ta(s) -4.00 -4.11 -1.17"}}, "notes_on_the_results": {"doubts": ["I* moves an atom of the slab by 1.39 Å, so it doesn't simply lie on the face as that was cut.", "The top moves an atom of the slab by 0.76 Å, so it doesn't simply lie on the face as that was cut."]}, "run_times": ["a search for a fragment's poses with the learned potential PET-MAD (100 atoms): 2,193 s on 16 vCPUs (Intel Xeon).", "a search for a step's saddles with the learned potential PET-MAD (100 atoms): 751 s on 16 vCPUs (AMD EPYC).", "rev-vdW-DF2 search for a saddle and its ends in our DFT code, with the learned potential PET-MAD choosing the steps, 3 runs (100 atoms): 358 to 759 s each on 16 vCPUs (AMD EPYC, Intel Xeon).", "rev-vdW-DF2 relaxation of a slab in our DFT code (87 atoms): 36 s on 16 vCPUs (AMD EPYC).", "rev-vdW-DF2 single point on a slab in our DFT code, with a search for lower electronic states, 3 runs (87 to 100 atoms): 24 to 328 s each on 16 vCPUs (AMD EPYC).", "r²SCAN+rVV10 single point on a slab in our DFT code, with a search for lower electronic states, 2 runs (87 to 100 atoms): 135 to 566 s each on 16 vCPUs (AMD EPYC, Intel Xeon).", "optB88-vdW single point on a slab in our DFT code, with a search for lower electronic states, 2 runs (87 to 100 atoms): 43 to 69 s each on 16 vCPUs (AMD EPYC).", "RPBE single point on a slab in our DFT code, with a search for lower electronic states, 2 runs (87 to 100 atoms): 48 to 55 s each on 16 vCPUs (AMD EPYC).", "searches for saddles and their ends with a learned potential, and not DFT (100 atoms): 27 s on one shared H100.", "rev-vdW-DF2 force constants of an adsorbate by finite differences in our DFT code, 3 runs (100 atoms): 499 to 659 s each on 16 vCPUs (AMD EPYC)."]}